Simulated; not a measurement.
{"formula": "HfNiRh2", "space_group": "P4/mmm", "property": "plasma frequency and Fermi velocity", "method": {"name": "r²SCAN", "program": "The DFT code and BoltzTraP2 26.3.1", "known_error": "In our tests on 28 metals, its plasma frequencies missed the measured ones by 13% in the median and were mostly too high, most of all in the magnets Fe and FeSn, at 1.7 and 2.6 times the measured."}, "notes": ["BoltzTraP2 interpolated the bands from 320 irreducible k-points. The sums over the Fermi surface are at 300 K, without spin–orbit coupling. The plasma frequency is Drude's, unscreened. All electrons are taken to have one mean free path λ, which isn't calculated. Correlations that make electrons heavier are left out.", "These are the figures of the magnetic order that is given, and can change much with that order.", "The remaining notes are on the crystal's structure and ground state.", "r²SCAN can give a metal moments that are too large, or that the real one lacks, and can choose the wrong order."], "structure": {"cell": {"a": 3.916, "c": 3.743}, "sites": [["Hf", "1a", 0, 0, 0], ["Ni", "1c", 0.5, 0.5, 0], ["Rh", "2e", 0, 0.5, 0.5]], "relaxed_in": "r²SCAN", "starting_structure": "a calculated one from the Alexandria database"}, "values": {"plasma_frequency_eV": 4.86, "rms_fermi_velocity_1e5_m_per_s": 4.15, "resistivity_times_mean_free_path_1e-16_ohm_m2": 9.65, "lowest_plasma_frequency_eV": 4.63, "highest_plasma_frequency_eV": 4.98, "resistivity_times_mean_free_path_along_best_axis_1e-16_ohm_m2": 8.94, "resistivity_times_mean_free_path_along_worst_axis_1e-16_ohm_m2": 11.5, "spin_polarisation_of_current_percent": -21}, "ground_state": {"method": "r²SCAN", "program": "dft", "energy_above_hull_meV_per_atom": 2, "magnetic_order": "ferromagnetic"}, "notes_on_the_results": {"notes": ["The plasma frequency is 4.98 eV in the ab plane and 4.63 along c, with a root mean square of 4.86.", "The resistivity times λ is 8.94 × 10⁻¹⁶ Ω m² in the ab plane and 11.5 along c, with a harmonic mean of 9.65.", "The mean plasma frequency is 3.06 eV for the majority spin and 3.78 eV for the minority spin, which add in squares. In these sums the two spins have 0.38 and 0.38 states per eV and atom, with root-mean-square velocities of 3.68 and 4.56 × 10⁵ m/s. With one relaxation time, the current's spin polarisation is 21%, in favour of the minority spin."]}, "run_times": {"this_property": ["r²SCAN single point with band energies (4 atoms, 3,456 k-points, bands at 135 k-points, spin-polarised): 32 s on 4 vCPUs (AMD EPYC).", "r²SCAN single point with band energies, 2 runs (4 atoms, 3,456 k-points, bands at 320 k-points, spin-polarised): 14 to 19 s each on 16 vCPUs (AMD EPYC).", "BoltzTraP2, band interpolation and Boltzmann transport, 2 runs (4 atoms, 12 bands): 13 s (135 irreducible k-points) and 17 s (320 irreducible k-points) on 4 vCPUs (AMD EPYC).", "Together these used 13 vCPU-minutes."]}}